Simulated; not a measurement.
{"step": "IrCp(CO)2* + O* → IrCp(CO)* + CO2*", "abbreviations": {"Cp": "cyclopentadienyl, C5H5"}, "face": "Ir(100)", "about": "Part of a network of reactions for the thermal atomic layer deposition of Ir on itself. The slab was cut from the crystal at rev-vdW-DF2's lattice (a = 3.859 Å), and is 7.7 Å thick, with its lowest 60% of atoms held. In rev-vdW-DF2 its surface energy is 22% above that of the lowest face that was tried, (111). In rev-vdW-DF2's tests of this slab with Cl, CO and an adatom, a finer k-mesh than the energies' moved an energy of adsorption by up to 0.009 eV (0.5%), a wider cell (where the site was the same) by 0.02 eV (0.9%), and more held layers by 0.06 eV (3.3%), where the percentages are of those energies' mean size. This face is as it was cut. A real clean Ir(100) takes on a denser, nearly hexagonal top layer, which many adsorbates undo, and which wasn't calculated.", "method": "Plane-wave PAW DFT in our DFT code. rev-vdW-DF2 made the structures and vibrations, from starts that learned potentials proposed, and r²SCAN+rVV10, optB88-vdW and RPBE are single points on those structures. optB88-vdW is close kin to rev-vdW-DF2, so their agreement shows little, and RPBE has no dispersion, so it binds large fragments too weakly. A star marks what is adsorbed. Each fragment is alone in its cell on a clean face, where a film that grows is crowded and rough. Energies are electronic, with no zero-point energy unless they say so. The slab is Ir125, with its lowest 75 atoms held, in a cell of 1.86 nm² by 25 Å, with a dipole correction. Its k-mesh is 2×2 shifted for structures and 3×3 shifted for energies, which are extrapolated from a Gaussian smearing of 0.2 eV. Each energy had a search for lower electronic states. rev-vdW-DF2's also tested for a magnet, and the other methods have spin only where it found one. Wavenumbers are with the slab held still, so by the reduced mass the stretch of a bond to one of its atoms is too low, by up to about half where that atom is much the lighter. Reactants and products are each at their lowest found, and apart, from runs that aren't among those timed here. For a metal complex that any cycle doses, a whole silane, H2, O2, O3 and N2O, that is only among the forms in which it lands from the gas. Atoms count as bonded within 1.22 times the sum of their covalent radii plus 0.1 Å, and hollows of different stacking aren't told apart.", "search": "The learned potential PET-MAD began 36 scans and 80 guesses with the bonds half made, and refined the lowest, which it also tried at 24 other places. Another learned potential climbed from 32 copies of the lowest tops. DFT tried 1 of the lowest paths, and a lower one may exist. Moves between sites and conformers are taken to be faster than the step. One calculator jumped between all these structures, which is the likely cause of any warning on its trajectory's energy.", "known_errors": ["Against 15 barriers of small molecules on Ru, Rh, Ir and NiAl, derived from measurements (three are those of functionals that match molecular beams, one of them RPBE), the mean absolute error was 0.41 eV (46% of the mean size) in rev-vdW-DF2, 0.50 (55%) in r²SCAN+rVV10, 0.35 (39%) in optB88-vdW and 0.16 (18%) in RPBE. On average rev-vdW-DF2 put the 7 from the gas 0.56 eV (77%) too low, the 5 splittings on the surface 0.29 eV (31%) too low and the 3 recombinations 0.28 eV (22%) too high. In rev-vdW-DF2, 29 differences between them of over 0.2 eV (0.87 on average) were 58% off, and 86% had the right sign. So rev-vdW-DF2 missed our pass mark (0.2 eV and 25%, with differences under 50% off and 85% right in sign). RPBE met it. Trends between faces are barely tested. No measured case had a halogen, a precursor or a large ligand, or was on Mo or a silicide.", "In all 26 whole reactions that were checked against tabulated enthalpies (of metal halides, carbonyls and RuO₄), all four methods put the way from the gaseous precursor to the film too far uphill, by a mean 1.6 to 1.9 eV a molecule (47% to 57% of the mean size). Their spread doesn't show this error, and how it's shared among the steps is unknown.", "A random 162 steps were searched again on PET-MAD alone, about three times as hard and from another seed. In rev-vdW-DF2 its top was over 0.1 eV lower (about 14% of a typical barrier) in 24, and that much higher in 11. Only 10 of the lower ones were converged saddles that lead to the products, and those were at most 0.5 eV lower.", "As a test of the program alone, VASP made r²SCAN+rVV10 single points on the same structures for 1099 steps of smaller fragments without spin. Its barriers differed from our DFT code's by a mean 0.004 eV (0.6% of their mean size), and by at most 0.03."], "outcome": "The top is a saddle that was converged on DFT's forces, with a negative curvature along its mode. DFT relaxations from its two sides gave the structures before and after it. Those could stop at 0.05 eV/Å, so either may be a shelf and no true minimum. It's the highest point of a path of several stages, not all of which DFT followed.", "reaction_energy_eV": {"rev-vdW-DF2": 0.45, "r²SCAN+rVV10": 0.38, "optB88-vdW": 0.5, "RPBE": 0.62, "range": "0.24 eV, 49% of their mean size (0.12 eV without RPBE)", "signs": "agree"}, "in_rev-vdW-DF2": {"apart": {"IrCp(CO)2*": "Ir to 4 Ir; C to 1 Ir (×5)", "O*": "O to 2 Ir", "IrCp(CO)*": "Ir to 4 Ir; C to 1 Ir (×4)", "CO2*": "O to 1 Ir; C to 2 Ir; O to 2 Ir"}, "along_the_path": {"before": {"eV_against_the_top_on_the_structures_mesh": -0.16, "parting_Ir1–C14_Å": 2.7, "forming_C14–O16_Å": 1.41, "bonded": "Ir to 4 Ir; C to 1 Ir (×2); C to 2 Ir (×2); H to 1 Ir; O to 2 Ir"}, "top": {"eV_against_the_top_on_the_structures_mesh": 0.0, "parting_Ir1–C14_Å": 3.1, "forming_C14–O16_Å": 1.35, "bonded": "Ir to 4 Ir; C to 1 Ir (×2); C to 2 Ir (×2); H to 1 Ir; O to 1 Ir"}, "after": {"eV_against_the_top_on_the_structures_mesh": -0.75, "parting_Ir1–C14_Å": 3.99, "forming_C14–O16_Å": 1.31, "bonded": "Ir to 4 Ir; C to 1 Ir (×3); C to 2 Ir; H to 1 Ir; O to 1 Ir"}}, "at_the_top": {"bonds_to_the_slab_Å": {"Ir1–Ir(s)": [2.57, 2.67, 2.71, 2.79], "C4–Ir(s)": [2.26], "C6–Ir(s)": [2.14, 2.17], "H7–Ir(s)": [1.77], "C8–Ir(s)": [2.23], "C14–Ir(s)": [2.16, 2.38], "O16–Ir(s)": [2.14]}, "own_bonds_Å": {"Ir1–C2": 2.21, "C2–C4": 1.46, "C4–C6": 1.46, "C6–H7": 1.25, "C6–C8": 1.51, "Ir1–C10": 2.13, "C2–C10": 1.44, "C8–C10": 1.5, "Ir1–C12": 1.85, "C12–O13": 1.16, "C14–O15": 1.21, "C14–O16": 1.35}, "bader_charge_e": -0.66, "bader_charges_e": {"Ir1": 0.34, "C2": -0.09, "C4": -0.06, "C6": -0.22, "C8": -0.12, "C10": -0.07, "C12": 0.95, "O13": -1.09, "C14": 1.36, "O15": -1.07, "O16": -0.94}, "work_function_eV": {"clean": 5.81, "with_it": 5.41}, "d_band_centre_of_the_bonded_atoms_when_clean_eV": -2.03, "largest_move_of_a_slab_atom_Å": 0.27, "wavenumbers_cm-1": "226i 48 72 79 96 113 122 138 141 188 210 242 246 319 343 362 419 431 496 513 532 562 645 718 728 756 786 826 856 874 918 929 958 987 1036 1119 1137 1172 1263 1303 1342 1622 1823 1987 2760 3094 3099 3113", "structure_Å": "Ir1 0.00 0.00 1.93; C2 -1.38 1.01 3.32; H3 -0.90 1.37 4.23; C4 -2.09 1.90 2.40; H5 -2.23 2.96 2.60; C6 -3.04 1.10 1.64; H7 -4.19 1.52 1.82; C8 -2.80 -0.36 1.94; H9 -3.71 -0.96 2.17; C10 -1.78 -0.34 3.04; H11 -1.72 -1.16 3.76; C12 1.01 -1.06 3.07; O13 1.60 -1.75 3.78; C14 2.85 1.21 1.81; O15 2.56 1.84 2.81; O16 3.61 0.10 1.76; Ir(s) -1.67 -1.15 0.19; Ir(s) -1.46 1.67 0.25; Ir(s) 1.16 -1.18 -0.04; Ir(s) 1.24 1.57 0.10; Ir(s) -4.39 1.64 0.07; Ir(s) 3.94 1.70 0.01; Ir(s) 3.87 -1.19 0.07"}}, "notes": ["Whatever has over nine atoms other than H is in a wider cell than the rest. Each energy is taken against its own cell's clean slab."], "doubts": ["Some of these results are doubtful; see the notes after them."], "notes_on_the_results": {"doubts": ["IrCp(CO)2* has a ring that lies on the slab, and holds its Ir by only one carbon, so it's well on the way to splitting.", "IrCp(CO)* has a ring that lies on the slab, and holds its Ir by only one carbon, so it's well on the way to splitting."]}, "run_times": ["a search for a fragment's poses with the learned potential PET-MAD (140 atoms): 2,333 s on 16 vCPUs (AMD EPYC).", "a search for a step's saddles with the learned potential PET-MAD (141 atoms): 6,605 s on 16 vCPUs (AMD EPYC).", "rev-vdW-DF2 search for a saddle and its ends in our DFT code, with the learned potential PET-MAD choosing the steps (141 atoms): 6,510 s on 16 vCPUs (Intel Xeon).", "rev-vdW-DF2 relaxation of a slab in our DFT code (125 atoms): 186 s on 16 vCPUs (Intel Xeon).", "a run of our DFT code that needed more memory, 2 runs (125 to 141 atoms): 441 to 450 s each on 16 vCPUs (AMD EPYC, Intel Xeon).", "rev-vdW-DF2 single point on a slab in our DFT code, with a search for lower electronic states, 2 runs (125 to 141 atoms): 382 to 863 s each on 32 vCPUs (AMD EPYC, Intel Xeon).", "r²SCAN+rVV10 single point on a slab in our DFT code, with a search for lower electronic states, 2 runs (125 to 141 atoms): 405 to 879 s each on 16 vCPUs (AMD EPYC, Intel Xeon).", "optB88-vdW single point on a slab in our DFT code, with a search for lower electronic states, 2 runs (125 to 141 atoms): 155 to 291 s each on 16 vCPUs (AMD EPYC).", "RPBE single point on a slab in our DFT code, with a search for lower electronic states, 2 runs (125 to 141 atoms): 183 to 231 s each on 16 vCPUs (AMD EPYC, Intel Xeon).", "rev-vdW-DF2 single point on a slab in our DFT code, with a search for lower electronic states (125 atoms): 291 s on 16 vCPUs (Intel Xeon).", "searches for saddles and their ends with a learned potential, and not DFT (141 atoms): 34 s on one shared H100.", "rev-vdW-DF2 force constants of an adsorbate by finite differences in our DFT code, 3 runs (141 atoms): 1,527 to 1,971 s each on 16 vCPUs (AMD EPYC)."]}